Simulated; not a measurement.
{"material": "amorphous Sb₂₄Te₇₆", "family": "selector and phase-change alloys", "design": {"base": "Te", "second": "Sb", "second_percent": 24, "third": null, "third_percent": 0, "fourth": null, "fourth_percent": 0}, "nominal_atomic_percent": {"Sb": 24.0, "Te": 76.0}, "method": "One cell of this glass. A learned potential (a NEP) made a melt of about 100 atoms at 1400 K. The DFT code then cooled it on r²SCAN+rVV10's own forces, from 1200 to 300 K at 14 K/ps under 0.3 GPa, at Γ, with large-core PAW datasets, a cutoff of 300 eV, a smearing of 0.15 eV, steps of 12 fs and a loose convergence of the electrons. It then relaxed the atoms and the volume at 0 K, with its usual datasets. One cell's values scatter about the glass's. The load was chosen to bring six trial glasses near their measured densities when a learned potential cooled them. So fast a quench leaves more disorder than a real glass has, and the composition may really crystallise or unmix. The DFT code calculated the cells in r²SCAN+rVV10 at Γ, without spin. A cell counts as relaxed if no force is over 0.15 eV/Å. A learned potential proposes how the ions follow a strain or a field, and directions in which it slides are pinned. That can leave one cell's modulus a fifth too high. The moduli are Voigt's averages, an upper bound. Neighbours are counted within 0.4 Å of the sum of their covalent radii but not across four-membered rings, and their means are over the atoms. The mean bond length averages each kind of bond's median. The formation energy is from the elements' crystals, in the same build and at the same cutoff but on their own k-meshes, with no correction. The electrons' responses are plain r²SCAN's. ε∞ and the Born charges are by perturbation theory, on a shifted 2×2×2 mesh. The spectrum is the DFT code's, of independent electrons on a 2×2×2 mesh, with the empty bands raised by HSE06's shift. Tauc's line is fitted where α is 100,000 to 400,000 per cm. The index is at 1550 nm, from that spectrum alone. The index leaves out the defects' absorption, below the Tauc gap or under 0.25 eV in r²SCAN. From that cut up to the foot of the range of Tauc's fit, or to 0.2 eV above the cut if that is higher, ε₂ is capped by a curve of Tauc's form, (1 − cut/E)², which is scaled to meet the spectrum there, so that ε₂ falls to zero with no step. That shape is a choice. The cut, and the share of ε₂ that the cap keeps, are the whole glass's. A nearly gapless cell's index can be a fifth from the others'. In plain r²SCAN this cell's gap is 0.66 eV at Γ, but 0.50 eV on the spectrum's mesh, so a gap at Γ overstates its band gap.", "check_against_measurements": "None of these values has been checked against measurements.", "atoms_in_the_cell": {"Sb": 24, "Te": 76}, "density_g_per_cm3": 5.738, "youngs_modulus_gpa": null, "mean_coordination": 2.36, "mean_bond_length_angstrom": 2.847, "formation_energy_ev_per_atom": 0.047, "static_dielectric_constant": 34.271, "refractive_index": 4.614, "tauc_gap_ev": 0.701, "bulk_modulus_gpa": null, "shear_modulus_gpa": null, "electronic_dielectric_constant": 17.8, "hse06_gap_between_levels_at_gamma_ev": 0.92, "failures": [], "structure_relaxed_by_dft": {"cubic_cell_side_angstrom": 15.4, "positions_angstrom": {"Sb": [[10.197, 11.613, 2.359], [13.953, 4.171, 7.993], [8.313, 6.603, 0.762], [0.393, 8.168, 2.531], [0.995, 5.317, 3.155], [5.474, 5.82, 2.681], [2.08, 7.323, 14.179], [7.736, 3.06, 7.56], [5.223, 13.657, 0.042], [7.745, 9.539, 5.008], [7.904, 2.531, 1.285], [12.367, 8.297, 0.9], [3.33, 13.706, 10.959], [5.819, 1.415, 6.045], [15.372, 8.412, 6.824], [11.811, 1.294, 6.739], [7.718, 7.709, 9.323], [12.719, 12.32, 13.952], [9.713, 13.217, 9.62], [11.52, 4.473, 13.945], [12.147, 10.312, 5.452], [6.39, 0.413, 12.146], [9.31, 13.935, 14.125], [2.641, 0.398, 3.751]], "Te": [[0.798, 5.477, 6.806], [3.653, 8.983, 12.429], [1.058, 13.404, 9.245], [10.503, 5.385, 8.125], [14.118, 4.906, 14.867], [7.902, 0.055, 9.372], [14.431, 11.318, 6.826], [1.796, 3.872, 0.824], [12.42, 5.249, 11.379], [13.832, 14.743, 4.173], [15.18, 5.101, 11.661], [12.667, 10.841, 9.183], [5.514, 3.029, 2.685], [6.338, 5.447, 6.971], [7.718, 4.384, 14.55], [3.47, 2.629, 7.034], [5.079, 1.05, 14.791], [8.388, 11.309, 8.016], [10.96, 9.952, 11.63], [2.932, 6.063, 9.094], [14.514, 12.791, 11.134], [6.384, 3.599, 10.014], [8.315, 10.026, 10.996], [11.562, 2.421, 1.848], [9.981, 8.124, 7.575], [10.554, 7.145, 14.394], [10.54, 10.811, 14.97], [14.921, 1.589, 7.37], [1.293, 13.706, 5.164], [4.955, 6.868, 11.179], [7.573, 6.212, 4.636], [12.101, 4.234, 5.853], [5.065, 11.758, 9.885], [13.439, 1.307, 12.842], [11.757, 13.805, 7.793], [7.832, 14.125, 1.14], [4.157, 5.524, 14.894], [1.547, 15.049, 1.28], [0.188, 2.335, 11.345], [8.949, 1.155, 13.05], [11.923, 14.716, 15.262], [5.602, 9.784, 3.1], [2.553, 8.756, 8.722], [12.927, 11.717, 3.139], [3.435, 5.558, 4.582], [3.914, 2.116, 9.667], [14.178, 8.711, 14.02], [8.532, 12.266, 5.289], [0.288, 14.347, 13.255], [0.605, 8.852, 10.902], [6.487, 13.042, 12.806], [2.391, 12.43, 13.288], [4.047, 11.607, 7.22], [12.569, 15.32, 10.41], [15.19, 1.776, 1.238], [5.156, 9.131, 6.819], [14.997, 1.881, 4.488], [3.714, 4.044, 12.521], [1.926, 9.109, 4.68], [9.971, 8.886, 3.074], [9.621, 3.975, 3.043], [11.082, 2.151, 9.332], [9.296, 0.691, 5.225], [3.149, 11.87, 3.912], [13.133, 5.688, 1.947], [2.566, 1.638, 13.358], [14.909, 11.047, 15.235], [13.233, 7.744, 4.98], [13.656, 8.235, 9.533], [4.931, 14.116, 3.311], [10.952, 15.337, 3.201], [6.579, 8.257, 14.642], [6.866, 10.561, 0.728], [8.991, 5.678, 10.802], [5.924, 14.525, 7.674], [2.589, 9.042, 0.897]]}}, "notes_on_the_results": {"why_null": "Values of youngs_modulus_gpa, bulk_modulus_gpa and shear_modulus_gpa that aren't known to be sound are left out."}, "run_times": ["melt and quench on a learned NEP in LAMMPS, and an anneal on PET-MAD-S 1.6, of which only 4 hot melts are used here, 6 runs (100 atoms): 1,044 to 1,622 s each on 4 vCPUs (AMD EPYC).", "r²SCAN+rVV10 dynamics in the DFT code, for one of a quench's four stages, 16 runs (100 atoms): 2,402 to 10,205 s each on 16 vCPUs (AMD EPYC, Intel Xeon).", "r²SCAN+rVV10 relaxation, 4 runs (100 atoms): 96 to 451 s each on 8 vCPUs (AMD EPYC, Intel Xeon).", "r²SCAN+rVV10 elastic constants in the DFT code, with the ions' moves proposed by the learned potential PET-MAD-S 1.6, 4 runs (100 atoms): 241 to 553 s each on 16 vCPUs (AMD EPYC, Intel Xeon).", "r²SCAN optical spectrum and HSE06 levels in the DFT code, 4 runs (100 atoms): 190 to 522 s each on 16 vCPUs (Intel Xeon).", "r²SCAN response to a field in the DFT code, 4 runs (100 atoms): 813 to 1,575 s each on 16 vCPUs (Intel Xeon).", "r²SCAN+rVV10 force constants in the DFT code, along moves proposed by the learned potential PET-MAD-S 1.6, 4 runs (100 atoms): 143 to 424 s each on 16 vCPUs (AMD EPYC, Intel Xeon)."]}